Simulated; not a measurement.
{"formula": "TiNi2ZnAl4", "space_group": "I4/mmm", "property": "orbital make-up of the electronic states", "method": {"name": "r²SCAN, with Löwdin's projections of the states", "program": "our DFT code", "known_error": "In our tests on 61 crystals, our DFT code and VASP agreed within 0.05 eV on a centre and 1 point on a share nine times in ten, but another choice of orbitals often changes a share by 10 to 60% of itself, and typically moves a centre by 0.1 eV, or by 0.3 for an early metal's d and 0.7 for a metal's p."}, "notes": ["Our DFT code projects the states on free atoms' orbitals, made orthogonal by Löwdin's method, and our own script averages over energy, so counts and shares are approximate.", "A shell's centre is the mean energy of the middle 80% of its filled states, over all its element's atoms, and its marks are the means around their 10% and 90% points. Its count includes its share of the bonds, so a formally empty shell has one too.", "In our tests against measurement (in arXiv:1505.05245 and arXiv:2007.11150), r²SCAN put the d states of Zn and Cd 1.6 to 3.2 eV too high.", "Energies are from the Fermi level, and states are counted down to −12 eV, or −17 for Ti 3d, Zn 3d and Al 3p. A shell may have gaps between its marks, so its centre is a mean and needn't be a level. Weight in a distant band can pull a mark far out, and the centre too.", "Densities of states are of both spins, and are converged to about 5%, except beside narrow peaks and in dips. Those at the Fermi level are averaged over about 0.1 eV, so beside a steep edge they take in its tail.", "The rest of the states lies in shells that aren't named, such as most elements' outer s, or in no orbital, as between the atoms. Most metals' empty p shells aren't projected on, so their neighbours' counts and shares take in part of that weight."], "values": {"filled_shells": {"Ti 3d": {"electrons_per_atom": 3.3, "centre_eV": -1.38, "lower_mark_eV": -4.6, "upper_mark_eV": -0.2}, "Ni 3d": {"electrons_per_atom": 8.9, "centre_eV": -2.43, "lower_mark_eV": -4.0, "upper_mark_eV": -1.1}, "Zn 3d": {"electrons_per_atom": 9.9, "centre_eV": -7.46, "lower_mark_eV": -7.7, "upper_mark_eV": -7.1}, "Al 3p": {"electrons_per_atom": 2.5, "centre_eV": -3.98, "lower_mark_eV": -8.1, "upper_mark_eV": -0.9}}, "states_at_the_fermi_level_per_eV_per_atom": 0.49, "mean_states_per_eV_per_atom_in_ranges_from_the_fermi_level": {"−1.5 to 0 eV": 0.6, "−0.3 to 0 eV": 0.43, "0 to 0.3 eV": 0.36, "0 to 1.5 eV": 0.29}, "shares_at_the_fermi_level_percent": {"Ti 3d": 42, "Ni 3d": 26, "Al 3p": 22, "Zn 3d": 1, "the rest": 10}, "states_at_the_fermi_level_per_eV_per_atom_of_its_element": {"Ti 3d": 1.63, "Ni 3d": 0.5, "Zn 3d": 0.02, "Al 3p": 0.21}}, "structure": {"cell": {"a": 3.912, "c": 14.135}, "sites": [["Ti", "2a", 0, 0, 0], ["Ni", "4e", 0, 0, 0.2395], ["Zn", "2b", 0, 0, 0.5], ["Al", "8g", 0, 0.5, 0.1413]], "relaxed_in": "r²SCAN", "starting_structure": "a calculated one, made by putting other elements into a structure from the Materials Project or the Crystallography Open Database and relaxing it with the learned potential PET-OMat"}, "ground_state": {"method": "r²SCAN", "program": "our DFT code", "energy_above_hull_meV_per_atom": 31, "magnetic_order": "none"}, "notes_on_the_results": {"notes": ["Within 1.5 eV of the Fermi level the density of states, per eV and atom and averaged over about 0.1 eV, is highest (0.80) at −1.00 eV. Within 1.5 eV of the Fermi level it is lowest (0.19) at +0.65 eV."]}, "run_times": {"this_property": ["Our DFT code, r²SCAN single point with density of states (8 atoms, 10×10×10 k-mesh, 17×17×17 k-mesh for the density of states): 10 s on 16 vCPUs (AMD EPYC)."]}}